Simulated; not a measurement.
{"formula": "FeCoAs6", "space_group": "C2/m", "property": "orbital make-up of the electronic states", "method": {"name": "r²SCAN, with Löwdin's projections of the states", "program": "our DFT code", "known_error": "In our tests on 61 crystals, our DFT code and VASP agreed within 0.05 eV on a centre and 1 point on a share nine times in ten, but another choice of orbitals often changes a share by 10 to 60% of itself, and typically moves a centre by 0.1 eV, or by 0.3 for an early metal's d and 0.7 for a metal's p."}, "notes": ["Our DFT code projects the states on free atoms' orbitals, made orthogonal by Löwdin's method, and our own script averages over energy, so counts and shares are approximate.", "A shell's centre is the mean energy of the middle 80% of its filled states, over all its element's atoms, and its marks are the means around their 10% and 90% points. Its count includes its share of the bonds, so a formally empty shell has one too.", "Energies are from the Fermi level, and states are counted down to −12 eV, or −17 for As 4s and As 4p. A shell may have gaps between its marks, so its centre is a mean and needn't be a level. Weight in a distant band can pull a mark far out, and the centre too.", "Densities of states are of both spins, and are converged to about 5%, except beside narrow peaks and in dips. Those at the Fermi level are averaged over about 0.1 eV, so beside a steep edge they take in its tail.", "The rest of the states lies in shells that aren't named, such as most elements' outer s, or in no orbital, as between the atoms. Most metals' empty p shells aren't projected on, so their neighbours' counts and shares take in part of that weight.", "The remaining notes are on the crystal's structure and ground state.", "r²SCAN puts the magnetic metals Cr, Fe and Co too low in energy beside many of their compounds, so one that has been made can seem unstable, most of all where that element is among its competing phases.", "r²SCAN can give a metal moments that are too large, or that the real one lacks, and can choose the wrong order."], "caution": "The crystal's structure or ground state is in some doubt; see the notes after the results.", "structure": {"cell": {"a": 11.613, "b": 8.25, "c": 8.251, "beta": 134.68}, "sites": [["Fe", "4e", 0.25, 0.25, 0], ["Co", "4f", 0.25, 0.25, 0.5], ["As", "4i", 0.152, 0, 0.8035], ["As", "4i", 0.1606, 0, 0.5113], ["As", "8j", 0.0013, 0.3496, 0.345], ["As", "8j", 0.1504, 0.1563, 0.1523]], "relaxed_in": "r²SCAN", "starting_structure": "a calculated one from the Alexandria database"}, "values": {"filled_shells": {"Fe 3d": {"electrons_per_atom": 6.9, "centre_eV": -1.93, "lower_mark_eV": -4.0, "upper_mark_eV": -0.5}, "Co 3d": {"electrons_per_atom": 7.9, "centre_eV": -1.89, "lower_mark_eV": -3.8, "upper_mark_eV": -0.9}, "As 4s": {"electrons_per_atom": 1.7, "centre_eV": -10.95, "lower_mark_eV": -13.7, "upper_mark_eV": -6.1}, "As 4p": {"electrons_per_atom": 3.4, "centre_eV": -3.49, "lower_mark_eV": -8.3, "upper_mark_eV": -1.0}}, "states_at_the_fermi_level_per_eV_per_atom": 0.033, "mean_states_per_eV_per_atom_in_ranges_from_the_fermi_level": {"−1.5 to 0 eV": 0.82, "−0.3 to 0 eV": 0.11, "0 to 0.3 eV": 0.13, "0 to 1.5 eV": 0.26}, "shares_at_the_fermi_level_percent": {"As 4p": 44, "Fe 3d": 36, "Co 3d": 11, "As 4s": 5, "the rest": 5}, "states_at_the_fermi_level_per_eV_per_atom_of_its_element": {"Fe 3d": 0.096, "Co 3d": 0.028, "As 4s": 0.002, "As 4p": 0.019}}, "ground_state": {"method": "r²SCAN", "program": "our DFT code", "energy_above_hull_meV_per_atom": 8, "magnetic_order": "antiferromagnetic"}, "notes_on_the_results": {"notes": ["Within 1.5 eV of the Fermi level the density of states, per eV and atom and averaged over about 0.1 eV, is highest (1.54) at −1.40 eV. Within 1.5 eV of the Fermi level it is lowest (0.029) at −0.05 eV.", "The remaining notes are on the crystal's structure and ground state.", "The ground state's bands, in r²SCAN, touch or overlap only slightly, and that functional can close a real gap."]}, "run_times": {"this_property": ["Our DFT code, r²SCAN single point with density of states (32 atoms, 5×5×5 k-mesh, 8×8×8 k-mesh for the density of states, spin-polarised): 6.5 min on 16 vCPUs (AMD EPYC)."]}}